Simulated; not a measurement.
{"fragment": "SiH2CH3", "formula": "SiCH5", "covered_by": "Ni*, 9 in the cell, or 7.8 a nm²", "face": "NiSi(111)", "about": "Part of a network of reactions for the thermal atomic layer deposition of NiSi on itself. The slab was cut from the crystal at rev-vdW-DF2's lattice (a = 5.156, b = 3.364, c = 5.600 Å), and is 8.2 Å thick, with its lowest 57% of atoms held and Ni and Si outermost. In rev-vdW-DF2 it had the lowest surface energy, by only 1 to 3%, of 39 endings of 9 low-index faces that aren't polar, each in its smallest cell, at chemical potentials midway between those of the film's equilibria with its two neighbouring solids. In rev-vdW-DF2's tests of this slab with Cl, CO and an adatom, a finer k-mesh than the energies' moved an energy of adsorption by up to 0.01 eV (0.8%), a wider cell (where the site was the same) by 0.009 eV (0.7%), and more held layers by 0.03 eV (2.3%), where the percentages are of those energies' mean size.", "method": "Plane-wave PAW DFT in our DFT code. rev-vdW-DF2 made the structures and vibrations, from starts that learned potentials proposed, and r²SCAN+rVV10, optB88-vdW and RPBE are single points on those structures. optB88-vdW is close kin to rev-vdW-DF2, so their agreement shows little. RPBE has no dispersion, so it binds large fragments too weakly, to the slab and to each other. A star marks what is adsorbed. Energies are electronic, with no zero-point energy unless they say so. PET-MAD ran with D3 dispersion. The slab is Ni42Si48, with its lowest 51 atoms held, in a cell of 1.16 nm² by 27.5 Å, with a dipole correction. Its k-mesh is 2×2 shifted for structures and 3×3 shifted for energies, which are extrapolated from a Gaussian smearing of 0.2 eV. Each energy had a search for lower electronic states. rev-vdW-DF2's also tested for a magnet, and the other methods have spin only where it found one. But r²SCAN+rVV10, which favours magnets, was tried with spin on this layer in any case. In a bond or a structure the slab's atoms are marked (s) and the layer's (l), and z is from the slab's highest atom under the layer alone. Atoms count as bonded within 1.22 times the sum of their covalent radii plus 0.1 Å, and hollows of different stacking aren't told apart. Wavenumbers are with the slab held still, so by the reduced mass the stretch of a bond to one of its atoms is too low, by up to about half where that atom is much the lighter. The layer is held still too, so the stretch of a heavy atom's bond to one of its light atoms can be several times too low. The layer serves as the surface. Its atoms stay near their places in the lowest arrangement found in which all touch the slab, and none of the slab's moves by over about 1.8 Å. Each energy is taken against that layer alone. Whatever the equation names is added to the whole layer. Whether such a layer would form, or last at a process's temperature, isn't tested here.", "the_layer_alone_in_rev-vdW-DF2": {"copies_by_their_bonds": {"Ni to 1 Ni and 3 Si": 6, "Ni to 2 Ni and 3 Si": 3}, "contacts_of_bonding_length_between_copies": {"Ni–Ni": 9}}, "known_errors": ["Against 9 binding energies of H, O and small molecules on Ru, Rh and Ir, derived from measurements, the mean absolute error was 0.33 eV (29% of the mean size) in rev-vdW-DF2, 0.49 (43%) in r²SCAN+rVV10, 0.33 (29%) in optB88-vdW and 0.29 (25%) in RPBE. In rev-vdW-DF2, all of them were too strong. RPBE's error is mostly that of NH₃ and two alkanes, which it binds too weakly or not at all. In rev-vdW-DF2, 7 differences between them of over 0.2 eV (0.61 on average) were 25% off, and 100% had the right sign. So rev-vdW-DF2 missed our pass mark (0.2 eV and 25%, with differences under 50% off and 85% right in sign). Trends between faces are barely tested. No measured case had a halogen, a precursor or a large ligand, or was on Mo or a compound.", "That check is of clean faces. Among spectators only two values were checked, water's binding among O on Ru and CO's barrier to burning among O on Rh (with 0.44 of a layer, against the measured 0.5), and the mean absolute error was 0.18 eV (20% of the mean size) in rev-vdW-DF2, 0.33 (37%) in r²SCAN+rVV10, 0.18 (21%) in optB88-vdW and 0.27 (30%) in RPBE. These are too few for a pass.", "A lower arrangement may exist. A fragment that is no step's reactant has seldom had such a start.", "Of 161 random states and tops on covered faces, a search twice as long from another seed found one lower by over 0.1 eV for 29 (18%), by 1.12 eV at most, and only a higher one for 25. It found one for 1 of the 2 that had none.", "In 14 random cases with no spin in the narrower cells, VASP's r²SCAN+rVV10 gave the saddles' heights over their two ends within 0.008 eV of this program's on average (1.0% of their mean size), and 0.04 eV at worst."], "search": "The learned potential PET-MAD relaxed 40 starts, and then 16 changes to the lowest. Another learned potential relaxed the lowest again, with more starts. DFT relaxed 5 of the proposed structures.", "reaction": "CH4(g) + SiH4(g) → SiH2CH3* + 1.5 H2(g)", "its_energy_eV": {"covered": {"rev-vdW-DF2": -1.5, "r²SCAN+rVV10": -1.76, "optB88-vdW": -1.43, "RPBE": -0.75, "range": "1.01 eV, 74% of their mean size (0.33 eV without RPBE)", "signs": "agree"}, "clean": {"rev-vdW-DF2": -0.72, "r²SCAN+rVV10": -0.8, "optB88-vdW": -0.75, "RPBE": -0.15}}, "rise_from_the_clean_face_eV": {"rev-vdW-DF2": -0.77, "r²SCAN+rVV10": -0.96, "optB88-vdW": -0.68, "RPBE": -0.6, "range": "0.36 eV, 48% of their mean size (0.28 eV without RPBE)", "signs": "agree"}, "in_rev-vdW-DF2": {"bonded": "Si to 2 Ni; H to 1 Ni", "bonded_on_the_clean_face": "Si to 1 Si", "bonds_to_the_slab_Å": {"Si5–Ni(l)": [2.24, 2.28], "H6–Ni(l)": [1.61]}, "own_bonds_Å": {"C1–H2": 1.1, "C1–H3": 1.1, "C1–H4": 1.1, "C1–Si5": 1.88, "Si5–H7": 1.5}, "bader_charge_e": 0.17, "bader_charges_e": {"C1": -0.73, "H2": 0.02, "H3": 0.02, "H4": 0.02, "Si5": 1.77, "H6": -0.29, "H7": -0.65}, "work_function_eV": {"the_layer_alone": 4.85, "with_it": 4.69}, "wavenumbers_cm-1": "48 91 132 164 183 305 423 475 607 647 696 726 880 1223 1390 1395 1435 2097 2929 3005 3018", "structure_Å": "C1 0.00 0.00 3.39; H2 -0.81 -0.14 2.67; H3 -0.17 0.94 3.95; H4 -0.03 -0.83 4.12; Si5 1.68 0.04 2.55; H6 1.81 1.91 1.82; H7 2.72 0.25 3.61; Ni(l) 1.81 0.97 0.52; Ni(l) 2.37 -1.36 0.89"}, "doubts": ["Some of these results are doubtful; see the notes after them."], "notes_on_the_results": {"doubts": ["In rev-vdW-DF2 1 of 5 starts of SiH2CH3* didn't stay as they were. The lowest of those became SiHCH3* + H*, 0.01 eV above the given state, which may be short-lived."]}, "run_times": ["a search for a fragment's layers with the learned potential PET-MAD (117 atoms): 2,787 s on 16 vCPUs (AMD EPYC).", "anneals by molecular dynamics, and relaxations with a learned potential, and not DFT (99 atoms): 106 s on one shared H100.", "relaxations with a learned potential, and not DFT, 2 runs (99 to 106 atoms): 1 to 21 s each on one shared H100.", "rev-vdW-DF2 relaxation of a slab in our DFT code, 10 runs (99 to 106 atoms): 67 to 361 s each on 16 vCPUs (AMD EPYC, Intel Xeon).", "rev-vdW-DF2 single point on a slab in our DFT code, with a search for lower electronic states, 4 runs (99 to 106 atoms): 62 to 431 s each on 16 vCPUs (AMD EPYC, Intel Xeon).", "a search for a fragment's poses with the learned potential PET-MAD (106 atoms): 250 s on 16 vCPUs (AMD EPYC).", "r²SCAN+rVV10 single point on a slab in our DFT code, with a search for lower electronic states, 3 runs (99 to 106 atoms): 191 to 416 s each on 16 vCPUs (AMD EPYC).", "optB88-vdW single point on a slab in our DFT code, with a search for lower electronic states, 2 runs (99 to 106 atoms): 49 to 144 s each on 16 vCPUs (AMD EPYC, Intel Xeon).", "RPBE single point on a slab in our DFT code, with a search for lower electronic states, 2 runs (99 to 106 atoms): 40 to 43 s each on 16 vCPUs (AMD EPYC).", "rev-vdW-DF2 force constants of an adsorbate by finite differences in our DFT code, 2 runs (106 atoms): 294 to 614 s each on 16 vCPUs (AMD EPYC).", "r²SCAN+rVV10 single point on a slab in our DFT code, with a search for lower electronic states (106 atoms): 480 s on 32 vCPUs (AMD EPYC)."]}